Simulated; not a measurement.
{"formula": "KC3O4N3", "space_group": "C2/m", "property": "quasiparticle band gap", "method": {"name": "G₀W₀ from r²SCAN, without phonons or spin–orbit coupling", "program": "dft", "known_error": "In our tests on 25 oxides such as SnO₂, CaO and LaAlO₃, G₀W₀ from r²SCAN missed 12 measured band gaps by 0.4 eV on average, either way, and lay 0.3 above 13 edges of absorption."}, "notes": ["Excitons absorb light below this gap: by some tens of meV in a covalent semiconductor, by up to several tenths of an eV in an oxide, and by 1 to 4 eV where molecular ions or separate groups, such as NO₂⁻ or VO₄³⁻, hold them.", "The DFT code gives the quasiparticle levels, and our own scripts extrapolate them in plane waves and k-points and interpolate them onto a denser mesh of k-points.", "Coordinates of k are in the reciprocal axes of the conventional cell."], "caution": "Some of these results are doubtful; see the notes after them.", "values": {"band_gap_eV": 2.55, "gap_type": "indirect", "valence_top_at": "zone-boundary point k = (1, 0, −0.5)", "conduction_bottom_at": "zone-boundary point k = (1, 0, 0)", "least_direct_gap_eV": 2.86, "least_direct_gap_at": "near k = (1.14, 0, −0.34)", "numerical_error_eV": 0.06, "quasiparticle_weight_at_valence_top": 0.74, "quasiparticle_weight_at_conduction_bottom": 0.72, "gap_between_the_same_states_in_r²SCAN_eV": 1.11, "gap_between_the_same_states_with_bare_exchange_eV": 6.0}, "structure": {"cell": {"a": 11.751, "b": 9.658, "c": 5.267, "beta": 112.05}, "sites": [["K", "4i", 0.1654, 0, 0.3703], ["C", "4g", 0, 0.4262, 0], ["C", "8j", 0.081, 0.3893, 0.8661], ["O", "8j", 0.0534, 0.1553, 0.8117], ["O", "8j", 0.1917, 0.2518, 0.6901], ["N", "4i", 0.3708, 0, 0.2082], ["N", "8j", 0.1105, 0.2586, 0.7871]], "relaxed_in": "r²SCAN", "starting_structure": "a measured one from the Crystallography Open Database"}, "ground_state": {"method": "r²SCAN", "program": "dft", "energy_above_hull_meV_per_atom": 700, "band_gap_eV": 1.11, "magnetic_order": "none"}, "notes_on_the_results": {"notes": ["On 24 k-points, with the screening and the empty bands cut off at 100 eV, G₀W₀'s gap is an unconverged 2.70 eV. Extrapolating the mesh, from 12 and 24 points, changes that by −0.01 eV. Extrapolating the basis, by runs with harder PAW files and cutoffs of up to 260 eV on a coarser mesh, and by a remainder that is fitted to higher cutoffs in small cells, changes it by −0.14 eV. The numerical error is about ±0.06 eV, mostly from the basis.", "G₀W₀ more than doubles r²SCAN's gap, so it depends more than usual on that start. In our tests on 14 such crystals, a start from HSE06 gave 0.1 to 1.3 eV more, with a median of 0.45."]}, "run_times": {"this_property": ["G₀W₀@r²SCAN quasiparticle energies with their ground state, 4 runs (22 atoms): from 12 s (2 k-points, 689 bands, 100 eV screening cutoff) to 32 s (2 k-points, 1,393 bands, 165 eV screening cutoff) on 4 vCPUs (Intel Xeon), summing to 91 s.", "G₀W₀@r²SCAN quasiparticle energies with their ground state, 2 runs (22 atoms): 24 s (24 k-points, 689 bands, 100 eV screening cutoff) and 41 s (2 k-points, 2,697 bands, 260 eV screening cutoff) on 16 vCPUs (Intel Xeon).", "r²SCAN single point with band energies (22 atoms, 36 k-points, bands at 9 k-points): 12 s on 4 vCPUs (Intel Xeon).", "Together these used 24 vCPU-minutes."]}}